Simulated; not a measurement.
{"formula": "CaCuO2", "space_group": "Cmmm", "property": "shifts of the vibrations at Γ with pressure", "method": {"name": "harmonic modes at Γ, from force constants by displacements in r²SCAN, in cells with 2% less and more volume, with the shape and atoms relaxed, in the same magnetic order", "program": "The DFT code, with our own scripts for the modes and their slopes", "known_error": "We haven't tested a magnet's slopes against measurement, but in 14 insulators without moments, half of 62 measured slopes, all under 10 cm⁻¹ per GPa, were met within 0.4."}, "notes": ["A Grüneisen parameter is −d ln ν/d ln V, and a slope is that times the frequency over the bulk modulus, both at zero pressure and 0 K.", "In our tests, two codes' Grüneisen parameters differed by up to 0.15 for lines above 170 cm⁻¹, and mostly by up to 0.4 for those from 90 to 150, and none under 90 was compared. For a line near 90 cm⁻¹ that pressure softens fast, they were −5.9 and −4.4.", "Polar modes are taken at their transverse frequencies.", "The remaining notes are on the crystal's structure and ground state.", "The crystal's relaxation began in space group P2_12_12 with 16 atoms in the primitive cell, and ended within 0.03 Å of the higher symmetry of space group Cmmm.", "A real form can lie above another if it is made at high pressure or temperature. DFT can also misrank two forms, as r²SCAN puts rutile above anatase, and hcp Co above bcc.", "r²SCAN can choose the wrong magnetic order, or give one to a crystal that really has none."], "caution": "The crystal's structure or ground state is in some doubt; see the notes after the results.", "structure": {"cell": {"a": 5.408, "b": 11.029, "c": 3.143}, "sites": [["Ca", "4i", 0, 0.1357, 0], ["Cu", "4j", 0, 0.3775, 0.5], ["O", "4f", 0.25, 0.25, 0.5], ["O", "4h", 0.2461, 0, 0.5]], "relaxed_in": "r²SCAN", "starting_structure": "a calculated one from the Materials Project"}, "values": {"highest_mode_slope_cm-1_per_GPa": 5.7, "highest_mode_gruneisen_parameter": 1.17, "least_gruneisen_parameter_of_modes_from_50_cm-1": -0.2, "modes": [{"frequency_cm-1": 109, "symmetry": "B2g", "allowed_in": "Raman", "gruneisen_parameter": 5.0, "slope_cm-1_per_GPa": 4.5, "kinetic_energy_and_motion": "O 100%"}, {"frequency_cm-1": 136, "symmetry": "B3g", "allowed_in": "Raman", "gruneisen_parameter": 4.1, "slope_cm-1_per_GPa": 4.6, "kinetic_energy_and_motion": "Ca 96%"}, {"frequency_cm-1": 137, "symmetry": "B1u", "allowed_in": "infrared", "gruneisen_parameter": 4.5, "slope_cm-1_per_GPa": 5.1, "kinetic_energy_and_motion": "O 49%, Ca 38%"}, {"frequency_cm-1": 161, "symmetry": "B3g", "allowed_in": "Raman", "gruneisen_parameter": -0.2, "slope_cm-1_per_GPa": -0.3, "kinetic_energy_and_motion": "Cu 96%"}, {"frequency_cm-1": 168, "symmetry": "B1g", "allowed_in": "Raman", "gruneisen_parameter": 2.4, "slope_cm-1_per_GPa": 3.3, "kinetic_energy_and_motion": "Ca 63%, Cu 32%"}, {"frequency_cm-1": 185, "symmetry": "B2u", "allowed_in": "infrared", "gruneisen_parameter": 2.28, "slope_cm-1_per_GPa": 3.5, "kinetic_energy_and_motion": "Ca 69%, Cu 25%"}, {"frequency_cm-1": 199, "symmetry": "B1u", "allowed_in": "infrared", "gruneisen_parameter": 1.01, "slope_cm-1_per_GPa": 1.7, "kinetic_energy_and_motion": "O 49%, Cu 28%, Ca 23%"}, {"frequency_cm-1": 218, "symmetry": "Au", "allowed_in": "neither Raman nor infrared", "gruneisen_parameter": 2.22, "slope_cm-1_per_GPa": 4.0, "kinetic_energy_and_motion": "O 100%"}, {"frequency_cm-1": 223, "symmetry": "B3u", "allowed_in": "infrared", "gruneisen_parameter": 1.89, "slope_cm-1_per_GPa": 3.5, "kinetic_energy_and_motion": "Ca 51%, O 30%, Cu 18%"}, {"frequency_cm-1": 251, "symmetry": "Ag", "allowed_in": "Raman", "gruneisen_parameter": 1.12, "slope_cm-1_per_GPa": 2.3, "kinetic_energy_and_motion": "Ca 59%, Cu 40%"}, {"frequency_cm-1": 290, "symmetry": "B1g", "allowed_in": "Raman", "gruneisen_parameter": 0.82, "slope_cm-1_per_GPa": 2.0, "kinetic_energy_and_motion": "Cu 54%, Ca 37%"}, {"frequency_cm-1": 295, "symmetry": "B1u", "allowed_in": "infrared", "gruneisen_parameter": 1.41, "slope_cm-1_per_GPa": 3.4, "kinetic_energy_and_motion": "O 79%"}, {"frequency_cm-1": 297, "symmetry": "B3u", "allowed_in": "infrared", "gruneisen_parameter": 2.49, "slope_cm-1_per_GPa": 6.1, "kinetic_energy_and_motion": "O 80%, Ca 19%"}, {"frequency_cm-1": 337, "symmetry": "Ag", "allowed_in": "Raman", "gruneisen_parameter": 1.06, "slope_cm-1_per_GPa": 3.0, "kinetic_energy_and_motion": "Cu 54%, Ca 40%"}, {"frequency_cm-1": 394, "symmetry": "B3u", "allowed_in": "infrared", "gruneisen_parameter": 1.23, "slope_cm-1_per_GPa": 4.0, "kinetic_energy_and_motion": "O 90%; stretches Cu–O"}, {"frequency_cm-1": 419, "symmetry": "B2u", "allowed_in": "infrared", "gruneisen_parameter": 1.31, "slope_cm-1_per_GPa": 4.5, "kinetic_energy_and_motion": "O 78%, Cu 21%; stretches Cu–O"}, {"frequency_cm-1": 423, "symmetry": "B1g", "allowed_in": "Raman", "gruneisen_parameter": 1.36, "slope_cm-1_per_GPa": 4.8, "kinetic_energy_and_motion": "O 86%; stretches Cu–O"}, {"frequency_cm-1": 484, "symmetry": "B3u", "allowed_in": "infrared", "gruneisen_parameter": 1.64, "slope_cm-1_per_GPa": 6.6, "kinetic_energy_and_motion": "O 76%, Cu 24%; stretches Cu–O"}, {"frequency_cm-1": 528, "symmetry": "B2u", "allowed_in": "infrared", "gruneisen_parameter": 1.02, "slope_cm-1_per_GPa": 4.5, "kinetic_energy_and_motion": "O 96%; stretches Cu–O"}, {"frequency_cm-1": 576, "symmetry": "Ag", "allowed_in": "Raman", "gruneisen_parameter": 0.96, "slope_cm-1_per_GPa": 4.6, "kinetic_energy_and_motion": "O 93%; stretches Cu–O"}, {"frequency_cm-1": 580, "symmetry": "B2u", "allowed_in": "infrared", "gruneisen_parameter": 1.17, "slope_cm-1_per_GPa": 5.7, "kinetic_energy_and_motion": "O 97%; stretches Cu–O"}], "bulk_modulus_GPa": 120, "percent_change_of_axes_for_1_percent_of_volume": {"a": 0.23, "b": 0.24, "c": 0.54}}, "measured": ["Measured on CaCuO2 (P4/mmm): bulk modulus 96 GPa."], "ground_state": {"method": "r²SCAN", "program": "dft", "energy_above_hull_meV_per_atom": 57, "magnetic_order": "antiferromagnetic"}, "notes_on_the_results": {"notes": ["A separate calculation of its harmonic spectrum, by frozen waves, found no imaginary mode at its own wavevectors.", "The remaining notes are on the crystal's structure and ground state.", "Another structure of this formula, one from the Materials Project in space group P4/mmm, lies 49 meV per atom below the crystal.", "Without a U, the gap in r²SCAN of a compound with moments on an open d shell can be several times too narrow."]}, "run_times": {"this_property": ["r²SCAN relaxation in a fixed cell, 6 runs (32 atoms, 108 k-points, spin-polarised): from 22 s (1 step) to 63 s (4 steps) on 16 vCPUs (AMD EPYC), summing to 4.2 min.", "r²SCAN finite-difference Γ-point phonons with their ground state, 3 runs (32 atoms, 64 k-points, spin-polarised): 4.6 to 12 min each on 16 vCPUs, summing to 24 min.", "Together these used 7.4 vCPU-hours."]}}